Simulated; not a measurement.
{"formula": "Fe3(P2O7)2", "space_group": "P1", "property": "band gap", "method": {"name": "HSE06, without phonons or spin–orbit coupling", "program": "dft", "known_error": "In our tests on 44 magnetic insulators of 3d metals, HSE06 missed the measured gap, mostly an edge of absorption, by 0.7 eV on average, and was usually too wide."}, "notes": ["The least direct gap is taken within one spin.", "Coordinates of k are in the reciprocal axes of the conventional cell.", "The remaining notes are on the crystal's structure and ground state.", "r²SCAN+U can choose the wrong magnetic order, or give one to a crystal that really has none."], "caution": "The crystal's structure or ground state is in some doubt; see the notes after the results.", "structure": {"cell": {"a": 5.681, "b": 6.848, "c": 7.592, "alpha": 81.96, "beta": 76.3, "gamma": 75.02}, "sites": [["Fe", "1a", 0, 0, 0], ["Fe", "1a", 0.1311, 0.5567, 0.2831], ["Fe", "1a", 0.4815, 0.9484, 0.6693], ["P", "1a", 0.0339, 0.8066, 0.6539], ["P", "1a", 0.4548, 0.1847, 0.0183], ["P", "1a", 0.5825, 0.7952, 0.2574], ["P", "1a", 0.8662, 0.1773, 0.427], ["O", "1a", 0.0447, 0.0299, 0.5552], ["O", "1a", 0.1197, 0.6518, 0.518], ["O", "1a", 0.2055, 0.7977, 0.7858], ["O", "1a", 0.2849, 0.3756, 0.0931], ["O", "1a", 0.3276, 0.097, 0.898], ["O", "1a", 0.4301, 0.6762, 0.1968], ["O", "1a", 0.479, 0.0268, 0.1939], ["O", "1a", 0.5579, 0.7917, 0.4602], ["O", "1a", 0.5995, 0.1749, 0.5292], ["O", "1a", 0.7155, 0.1961, 0.9228], ["O", "1a", 0.7694, 0.814, 0.7617], ["O", "1a", 0.864, 0.7367, 0.1642], ["O", "1a", 0.9229, 0.382, 0.4213], ["O", "1a", 0.9404, 0.0867, 0.2494]], "relaxed_in": "r²SCAN+U (U = 2.5 eV on Fe)", "starting_structure": "a calculated one from the Alexandria database"}, "values": {"band_gap_eV": 1.53, "gap_type": "between opposite spins", "valence_top_at": "zone-boundary point k = (0, 0.5, 0.5)", "conduction_bottom_at": "zone-boundary point k = (0, 0, 0.5)", "least_direct_gap_eV": 1.59, "least_direct_gap_at": "zone-boundary point k = (0.5, 0.5, 0)", "sizes_of_the_largest_moments_within_atomic_spheres_μB": {"Fe": 4.03, "O": 0.12}}, "ground_state": {"method": "r²SCAN+U", "program": "dft", "energy_above_hull_meV_per_atom": 70, "band_gap_eV": 0.92, "magnetic_order": "ferrimagnetic", "kind_of_order_is_decided_in_this_method": false}, "notes_on_the_results": {"notes": ["The valence top is in the minority spin, and the conduction bottom in the other.", "The remaining notes are on the crystal's structure and ground state.", "The crystal lies 70 meV per atom above another structure of this formula, one from the Materials Project in space group Pnma.", "The magnetic order is undecided, since the lowest states are too close to rank with confidence."]}, "run_times": {"this_property": ["HSE06 single point with band energies (21 atoms, 36 k-points, bands at 9 k-points, spin-polarised): 1.9 min on 16 vCPUs (AMD EPYC)."]}}